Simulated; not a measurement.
{"formula": "NaCdAs", "space_group": "Pnma", "property": "point defect", "of": {"defect": "Mg on Na's site"}, "method": {"name": "r²SCAN supercell at one k-point, searched from several starting structures in PBEsol, corrected for its size, and set against HSE06's band edges", "program": "VASP 6.6.1, with our DFT code for the band edges and the permittivity, and pydefect 0.10.1 for the correction", "known_error": "Twenty donors' levels were 0.15 eV from measured ones on average, but the seven deeper than 0.1 eV were 0.4 off and the worst 1.4; formation energies were 0.5 eV off for Schottky and Frenkel pairs, nearly all in halides, and a like calculation of neutral oxygen vacancies was 0.8 eV off; those tests had no host whose gap r²SCAN closes."}, "notes": ["Charges from +1 to −1 were calculated, in a supercell of 48 atoms whose images lie 11.1 Å apart. There, at one mean-value k-point, away from Γ, VASP relaxed eleven defect structures with PBEsol, and then, with r²SCAN, the best at each charge that the defect held. A relaxation stops, often at its first step in the second functional, once it is predicted to gain under 4 meV more in the first or 8 meV in the second, and that gain is counted. One that runs out of steps may have up to 50 meV left. The size correction (after Kumagai and Oba) uses a static permittivity of 22, from our DFT code's perturbation theory with r²SCAN. That functional gives this crystal a direct gap of only 0.09 eV, so the permittivity is a rough one, from a coarse k-mesh that avoids the points of high symmetry.", "Aligned by the mean electrostatic potential, HSE06's valence-band top lies 0.16 eV below r²SCAN's, and its conduction-band bottom 0.01 eV below r²SCAN's, whose gap is 0.08 eV with the supercell's settings. Unless it is said below, a deep level stays put while those edges move, so its depth changes by that edge's shift."], "caution": "Some of these results are doubtful; see the notes after them.", "structure": {"cell": {"a": 7.549, "b": 4.461, "c": 8.071}, "sites": [["Na", "4c", 0.018, 0.25, 0.1741], ["Cd", "4c", 0.1507, 0.25, 0.5749], ["As", "4c", 0.2782, 0.25, 0.8912]], "relaxed_in": "r²SCAN", "starting_structure": "a measured one from the Crystallography Open Database"}, "values": {"host_band_gap_eV": 0.23, "stable_charges": [1, 0], "transition_levels": [{"charges": "+1/0", "above_valence_band_eV": 0.23, "below_conduction_band_eV": 0.0, "kind": "shallow donor"}], "formation_energy_with_fermi_level_at_valence_band_top_eV": {"+1": 0.25, "0": 0.48}, "formation_energy_with_fermi_level_in_mid_gap_eV": 0.37, "growth_for_these_energies": {"favours_the_defect": "most", "chemical_potentials_from_elements_at_0_K_eV": {"Mg": -1.0, "Na": -1.03}, "in_equilibrium_with": ["elemental Cd", "solid NaCd₄As₃ from the Materials Project", "solid Mg₃As₂ from the Materials Project"]}}, "ground_state": {"method": "r²SCAN", "program": "our DFT code", "energy_above_hull_meV_per_atom": 0, "magnetic_order": "none"}, "notes_on_the_results": {"notes": ["The level (+1/0) is shallow: no deeper state of its electron was found by a search that began in PBEsol, and a hydrogen-like model with a calculated band mass of 0.056 free-electron masses binds it by under 0.01 eV.", "At a charge of +1, it has 5 As at 2.75 to 3.16 Å, 6 Cd at 3.36 to 3.49 Å and 2 Na at 3.57 to 3.61 Å, where Na had 5 As at 3.01 to 3.23 Å, 6 Cd at 3.27 to 3.45 Å and 2 Na at 3.60 Å.", "With the Fermi level at the valence-band top, the formation energy is 2.72 eV at a charge of −1. By these runs that charge is never stable, and in a larger cell the defect may not keep it.", "With so narrow a gap in r²SCAN the bands are far from parabolic, so the band mass is rough, and so is a shallow level's depth. Only the nearest neighbours are listed, so longer bonds may be left out.", "The remaining notes are on the crystal's structure and ground state.", "Learned potentials relaxed some other structures of this formula and put them higher, and DFT didn't calculate them, so one may still be lower.", "In r²SCAN, a gap as narrow as this crystal's is often half the real one, or less."]}, "run_times": {"this_property": ["Our DFT code, r²SCAN single point (12 atoms, 45 k-points): 13 s on 4 vCPUs (AMD EPYC).", "Our DFT code, HSE06 single point (12 atoms, 54 k-points): 41 s on 16 vCPUs (AMD EPYC).", "Our DFT code, HSE06 single point with band energies, 2 runs (12 atoms, 54 k-points, bands at 4 k-points): 80 to 98 s each on 16 vCPUs (AMD EPYC).", "Our DFT code, r²SCAN single point with band energies (12 atoms, 72 k-points, bands at 4 k-points): 19 s on 4 vCPUs (Intel Xeon).", "Our DFT code, r²SCAN DFPT permittivity and Born charges with their ground state (12 atoms, 45 k-points): 3.4 min on 16 vCPUs (AMD EPYC).", "Our DFT code, r²SCAN DFPT Γ-point phonons with their ground state (12 atoms, 45 k-points): 11 min on 16 vCPUs (AMD EPYC).", "pydefect, finite-size charge corrections, 11 runs: 2 to 3 s each on 4 vCPUs (Intel Xeon), summing to 28 s.", "Its runs, timed or not, include those on the perfect crystal, and any on an element, but not those behind its hull of competing phases."]}}